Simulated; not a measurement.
{"formula": "Ac2FeRhO6", "space_group": "P2_1/c", "property": "orbital make-up of the electronic states", "method": {"name": "r²SCAN+U (U = 2.5 eV on Fe), with Löwdin's projections of the states", "program": "our DFT code", "known_error": "In our tests on eleven compounds of Cr to Ni, VASP's U, which acts on other orbitals than our DFT code's, gave the d states 1 to 9 points more of the valence edge, in one made the lowest empty state another band's, and moved the d states' centre up by up to 0.4 eV and the anion's p down by up to 0.6 in the five where those were compared, while another choice of orbitals often changes a share by 10 to 60% of itself."}, "notes": ["Our DFT code projects the states on free atoms' orbitals, made orthogonal by Löwdin's method, and our own script averages over energy, so counts and shares are approximate.", "A shell's centre is the mean energy of the middle 80% of its filled states, over all its element's atoms, and its marks are the means around their 10% and 90% points. Its count includes its share of the bonds, so a formally empty shell has one too.", "What a shell has below the lowest energy that is counted, as in the 2s bands of N, O and F, is left out, so its count can be short.", "Energies are from the valence-band top, and states are counted down to −12 eV. A shell may have gaps between its marks, so its centre is a mean and needn't be a level. Weight in a distant band can pull a mark far out, and the centre too.", "The U lowers the filled states of the shell that it acts on and raises the empty ones, so these figures depend on its size.", "The shares of the highest filled and the lowest empty state are means over any states that are degenerate with them. Those within 0.3 eV can differ, since a flatter band nearby can outweigh that state.", "The rest of the states lies in shells that aren't named, such as most elements' outer s, or in no orbital, as between the atoms. Most metals' empty p shells aren't projected on, so their neighbours' counts and shares take in part of that weight.", "The d shell of Ac is wide enough to take in part of the neighbours' states, so its weight in the filled states can be too high.", "The f shell of Ac is empty in the free atom, so its count is mixed in from other states, and its weight in the filled states depends much on the projection.", "The values leave out spin–orbit coupling.", "The remaining notes are on the crystal's structure and ground state.", "In our tests on oxides, the gap in r²SCAN with a U missed measured ones by 0.5 eV on average, and was about as often too wide as too narrow.", "r²SCAN+U can choose the wrong magnetic order, or give one to a crystal that really has none."], "values": {"filled_shells": {"Fe 3d": {"electrons_per_atom": 5.7, "centre_eV": -6.5, "lower_mark_eV": -7.7, "upper_mark_eV": -2.5}, "Rh 4d": {"electrons_per_atom": 7.2, "centre_eV": -2.38, "lower_mark_eV": -5.7, "upper_mark_eV": -0.2}, "Ac 6d": {"electrons_per_atom": 1.1, "centre_eV": -3.93, "lower_mark_eV": -5.9, "upper_mark_eV": -1.6}, "Ac 5f": {"electrons_per_atom": 0.4, "centre_eV": -3.53, "lower_mark_eV": -6.0, "upper_mark_eV": -1.5}, "O 2p": {"electrons_per_atom": 4.8, "centre_eV": -3.51, "lower_mark_eV": -5.9, "upper_mark_eV": -1.5}}, "shares_within_0.3_eV_of_the_valence_band_top_percent": {"Rh 4d": 59, "O 2p": 36, "Ac 6d": 2, "Ac 5f": 1, "Fe 3d": 1, "the rest": 2}, "shares_within_0.3_eV_of_the_conduction_band_bottom_percent": {"Fe 3d": 74, "O 2p": 11, "Rh 4d": 10, "Ac 6d": 1, "Ac 5f": 1, "the rest": 2}, "shares_of_the_highest_filled_state_percent": {"Rh 4d": 57, "O 2p": 39, "Ac 5f": 1, "Ac 6d": 1, "Fe 3d": 1, "the rest": 1}, "shares_of_the_lowest_empty_state_percent": {"Fe 3d": 49, "Rh 4d": 33, "O 2p": 10, "Ac 5f": 1, "Ac 6d": 1, "the rest": 8}}, "structure": {"cell": {"a": 5.704, "b": 5.633, "c": 9.811, "beta": 125.5}, "sites": [["Fe", "2a", 0, 0, 0], ["Rh", "2d", 0.5, 0, 0.5], ["Ac", "4e", 0.247, 0.0174, 0.7504], ["O", "4e", 0.1938, 0.2311, 0.4673], ["O", "4e", 0.2346, 0.7272, 0.4673], ["O", "4e", 0.3078, 0.0047, 0.2472]], "relaxed_in": "r²SCAN+U (U = 2.5 eV on Fe)", "starting_structure": "a calculated one from the Alexandria database"}, "ground_state": {"method": "r²SCAN+U", "program": "our DFT code", "energy_above_hull_meV_per_atom": 0, "magnetic_order": "antiferromagnetic"}, "run_times": {"this_property": ["Our DFT code, r²SCAN+U single point with density of states (40 atoms, 45 k-points, 360-point k-mesh for the density of states, spin-polarised): 12 min on 16 vCPUs (Intel Xeon)."]}}